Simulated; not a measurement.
{"formula": "Cu2SiS3", "space_group": "Cmc2_1", "property": "infrared spectrum", "method": {"name": "r²SCAN, from the harmonic vibrations at Γ and the Born charges", "program": "dft", "known_error": "In our tests of r²SCAN on 200 measured infrared and Raman lines of 41 crystals, half of the frequencies were within 1.6% and nine in ten within 7%, soft ones worst, but no intensity was compared with a measurement."}, "notes": ["By symmetry, the optical modes are 8A2, seen in Raman spectra alone; and 9A1 + 7B1 + 9B2, seen in both Raman and infrared spectra.", "The lines are at their harmonic, transverse frequencies. Stability away from Γ wasn't calculated. Only some are described one by one, mostly the strongest. Intensities are areas, averaged over directions and for a mole of the formula as it's written. A relative one has the largest as 100, and is null where symmetry forbids the line. Brackets give the direction of the field that is absorbed. Only the main shares of the kinetic energy are given. A line with no motion named may still stretch bonds.", "The remaining notes are on the crystal's structure and ground state.", "r²SCAN puts Cu's and Ag's filled d levels too high, so such a compound's gap is typically 0.6 to 1.1 eV too narrow, and can close."], "caution": "Some of these results are doubtful; see the notes after them.", "structure": {"cell": {"a": 10.91, "b": 6.352, "c": 6.043}, "sites": [["Cu", "8b", 0.1614, 0.1637, 0], ["Si", "4a", 0, 0.3309, 0.4711], ["S", "4a", 0, 0.3449, 0.8428], ["S", "8b", 0.1616, 0.1771, 0.3749]], "relaxed_in": "r²SCAN", "starting_structure": "a calculated one from the Materials Project"}, "values": {"infrared_active_lines": 25, "strongest_line_cm-1": 552, "its_intensity_km_per_mol": 561, "total_intensity_km_per_mol": 1813, "highest_polar_longitudinal_frequency_cm-1": 583, "lines": [{"frequency_cm-1": 69, "symmetry": "A2", "relative_intensity": null, "raman_active": true, "kinetic_energy": "Cu 78%, S 19%"}, {"frequency_cm-1": 280, "symmetry": "A1 (∥ c)", "relative_intensity": 19, "raman_active": true, "kinetic_energy": "S 74%, Cu 16%"}, {"frequency_cm-1": 284, "symmetry": "B1 (∥ a)", "relative_intensity": 7, "raman_active": true, "kinetic_energy": "S 84%"}, {"frequency_cm-1": 284, "symmetry": "B2 (∥ b)", "relative_intensity": 9, "raman_active": true, "kinetic_energy": "S 83%"}, {"frequency_cm-1": 335, "symmetry": "A1 (∥ c)", "relative_intensity": 10, "raman_active": true, "kinetic_energy": "S 85%"}, {"frequency_cm-1": 402, "symmetry": "A1 (∥ c)", "relative_intensity": 71, "raman_active": true, "kinetic_energy": "S 61%, Si 39%", "motion": "stretches Si–S"}, {"frequency_cm-1": 484, "symmetry": "B2 (∥ b)", "relative_intensity": 81, "raman_active": true, "kinetic_energy": "Si 55%, S 45%", "motion": "stretches Si–S"}, {"frequency_cm-1": 506, "symmetry": "A1 (∥ c)", "relative_intensity": 12, "raman_active": true, "kinetic_energy": "Si 51%, S 49%", "motion": "stretches Si–S"}, {"frequency_cm-1": 552, "symmetry": "B1 (∥ a)", "relative_intensity": 100, "raman_active": true, "kinetic_energy": "Si 60%, S 40%", "motion": "stretches Si–S"}, {"frequency_cm-1": 553, "symmetry": "A2", "relative_intensity": null, "raman_active": true, "kinetic_energy": "Si 61%, S 39%", "motion": "stretches Si–S"}], "all_absorbing_lines_cm-1": [72, 92, 96, 101, 114, 123, 162, 163, 166, 200, 251, 259, 280, 284, 284, 299, 305, 320, 335, 363, 402, 438, 484, 506, 552], "their_relative_intensities": [0, 0, 0, 0, 0, 0, 0, 2, 1, 0, 0, 0, 19, 7, 9, 1, 1, 1, 10, 4, 71, 4, 81, 12, 100]}, "ground_state": {"method": "r²SCAN", "program": "dft", "energy_above_hull_meV_per_atom": 8, "magnetic_order": "none"}, "notes_on_the_results": {"notes": ["The second strongest line, at 484 cm⁻¹, is 81% as strong as the strongest, so a small error could make them change places.", "The Born charges, as means over directions and each element's atoms, are 0.61 for Cu, 3.13 for Si and −1.45 for S."]}, "run_times": {"this_property": ["r²SCAN DFPT Γ-point phonons, permittivity and Born charges with their ground state (12 atoms, 72 k-points, 288-point k-mesh for the field's response in a reduced basis): 12 min on 16 vCPUs (AMD EPYC)."]}}